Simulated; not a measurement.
{"formula": "BaCaSn6", "space_group": "P-6m2", "property": "relaxed structure and formation energy", "method": {"name": "r²SCAN", "program": "dft", "known_error": "On alloys and other crystals with few anions or none in our tests, it missed measured formation enthalpies by 0.05 eV per atom and volumes by 1.5% on average. Its competing phases and elements may have used any of our builds. Put on one zero, their energies agreed within 0.13 meV per atom in nine of ten, but about one magnetic run in fifty ended in another state."}, "notes": ["A learned potential took the relaxation's first steps, and DFT finished it. No distortion of lower symmetry was looked for, except any that an order of spins or orbitals brings, so the crystal may be unstable against one.", "The values with spin–orbit coupling rest on a further run, with no atom moved. All the others leave it out.", "The hull is built from a list of measured and predicted phases of these elements, in the same method. Most of those were relaxed by a learned potential and then loosely by DFT, which in a few left the potential's cell as it was.", "The states at the Fermi level are averaged over about 0.1 eV.", "A label such as Sn1 counts that element's sites, in the structure's order.", "The formation energy is relative to bcc Ba, fcc Ca and grey Sn.", "Our list of phases has no other structure of this formula, so none was compared.", "r²SCAN puts grey tin, the reference for Sn, about 0.1 eV per atom too far below white tin, the metal (against the real difference in Mehl et al., arXiv:2010.07168). So a metal's formation energy can be about 0.1 eV too high for each Sn atom, as our fit to measured intermetallics also finds, with a wide scatter. That changes its energy above the hull only where elemental Sn is a competing phase."], "structure": {"cell": {"a": 7.13, "c": 5.446}, "sites": [["Ba", "1a", 0, 0, 0], ["Ca", "1d", "1/3", "2/3", 0.5], ["Sn", "3j", 0.5197, 0.4803, 0], ["Sn", "3k", 0.8102, 0.1898, 0.5]], "relaxed_in": "r²SCAN", "before_relaxation": {"source": "a calculated one from the Alexandria database", "space_group": "P-6m2", "cell": {"a": 6.938, "c": 5.83}, "sites": [["Ba", "1a", 0, 0, 0], ["Ca", "1d", "1/3", "2/3", 0.5], ["Sn", "3j", 0.5179, 0.4821, 0], ["Sn", "3k", 0.8131, 0.1869, 0.5]]}}, "values": {"formation_energy_eV_per_atom": -0.369, "energy_above_hull_meV_per_atom": 97, "cohesive_energy_eV_per_atom": 3.33, "band_gap_eV": 0.0, "states_at_fermi_level_per_eV_per_atom": 0.38, "unenhanced_sommerfeld_coefficient_mJ_per_K2_per_mol_of_atoms": 0.89, "density_g_per_cm3": 6.16, "volume_Å3_per_atom": 29.97, "magnetic_order": "none", "formation_energy_with_spin_orbit_eV_per_atom": -0.369, "band_gap_with_spin_orbit_eV": 0.0, "states_at_fermi_level_with_spin_orbit_per_eV_per_atom": 0.38, "dimensions_of_bonding": 3, "is_polar": false, "nearest_neighbours_Å": {"Sn–Sn": 3.07, "Ba–Sn": 3.57, "Ca–Sn": 3.57}, "neighbours": {"Ba": "12 Sn (6 at 3.57 and 6 at 3.59 Å) [anticuboctahedron]", "Ca": "12 Sn (6 at 3.57 and 6 at 3.58 Å) [anticuboctahedron]", "Sn1": "6 Sn (2 at 3.14 and 4 at 3.26 Å), 2 Ca at 3.57 Å and 2 Ba at 3.57 Å", "Sn2": "6 Sn (2 at 3.07 and 4 at 3.26 Å), 2 Ca at 3.58 Å and 2 Ba at 3.59 Å"}, "lowest_mixture_of_other_formulas": [{"formula": "BaSn2", "space_group": "P-3m1", "share_of_atoms": 0.375, "formation_energy_eV_per_atom": -0.696, "structure_is_from": "the Materials Project"}, {"formula": "CaSn2", "space_group": "R-3m", "share_of_atoms": 0.375, "formation_energy_eV_per_atom": -0.548, "structure_is_by_analogy": true}, {"formula": "Sn", "share_of_atoms": 0.25}], "energy_above_that_mixture_meV_per_atom": 97}, "notes_on_the_results": {"notes": ["No moments survive from a start with parallel spins."]}, "run_times": {"relaxation_and_ground_state": ["The learned potential PET-MAD, first guess at the structure, which DFT may not use (8 atoms): 22 s on 4 vCPUs (Intel Xeon).", "r²SCAN single point, 4 runs (8 atoms): from 13 s (175 k-points, light settings) to 24 s (4×4×4 k-mesh, spin-polarised) on 4 vCPUs (Intel Xeon), summing to 80 s.", "r²SCAN relaxation (8 atoms, 189 k-points, 6 steps): 22 s on 4 vCPUs (Intel Xeon).", "r²SCAN relaxation (8 atoms, 441 k-points, 4 steps): 8 s on 16 vCPUs (AMD EPYC).", "r²SCAN single point with band energies (8 atoms, 252 k-points, bands at 96 k-points): 64 s on 4 vCPUs (Intel Xeon).", "r²SCAN single point with density of states (8 atoms, 96 k-points, 768-point k-mesh for the density of states): 31 s on 4 vCPUs (Intel Xeon).", "r²SCAN+SOC single point with density of states (8 atoms, 96 k-points, 768-point k-mesh for the density of states): 19 s on 16 vCPUs (AMD EPYC).", "Together these used 22 vCPU-minutes."]}}